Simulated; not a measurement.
{"property": "formation energy and charge levels of a defect in a 2D semiconductor or insulator", "host": "monolayer PtSe₂ (1T)", "formula": "PtSe2", "defect": "an interstitial of Si inside the layer", "symbol": "Si_i", "series": ["Interstitials in monolayer PtSe₂, with what is put in changing", "Monolayers with Si as an interstitial, with the host changing"], "method": "Plane-wave PAW DFT in our DFT code, on a free-standing monolayer that repeats only in its plane, with no symmetry and no vibrations. r²SCAN+rVV10 made 83 rough relaxations in a cell of 36 sites at one k-point, from different sites, remade bonds, random moves and net spins, and from the lowest neutral shapes among 120 relaxations in a learned potential. The search had no starts from the learned potential PET-MAD. In 3,051 other cases its starts gave a neutral form over 0.1 eV (4% of a typical gap) below the other first starts' in 1.0%, and such a form of another defect in 2.4%. That test covered only neutral states. r²SCAN+rVV10 relaxed the lowest few at each charge in the main cell of 75 sites at Γ, and HSE06, which has no dispersion here, relaxed the lowest few of those, and each charge's shape at the next. r²SCAN+rVV10 also tried HSE06's lowest. rev-vdW-DF2 relaxed only r²SCAN+rVV10's lowest, or failing that HSE06's. Each of these three functionals has its own lattice, which is held. Forces were brought under 0.025 eV/Å. The charges from −2 to +2 were tried. The screened hybrid is a single point on HSE06's structure. It is r²SCAN with a share of exact exchange that follows the sheet's calculated screening, from 6% at short range to 100% at long range. Spin–orbit coupling is only in the values that name it, which are single points with any moment along the normal. Each listed charge's lowest state in the main cell was tested by our DFT code's search for lower electronic states. A charged cell is corrected to a lone defect by our own form of the dielectric-slab correction (after Komsa and others, Phys. Rev. X 4, 031044), with r²SCAN+rVV10's static polarisabilities and the far atoms' potentials.", "lab_check_and_known_error": "This kind missed its lab check for levels, sites and ionisation energies, and passed it for the type of doping. The levels were measured by tunnelling in Mo and W dichalcogenides on substrates, while these sheets are free, and are themselves uncertain by 0.1 to 0.35 eV. With spin–orbit shifts added, HSE06's one-electron levels missed 21 measured depths by 0.30 eV on average (14% of the gap, against a mark of 10%), mostly by being shallower, and ordered 87% of clearly different pairs rightly. Its charge transition levels missed 12 by 0.29 eV (15%), the screened hybrid's by 0.27 (14%), and both ordered only 55% rightly. HSE06 had the measured type of doping in 24 of 26 cases, and the site, shape or spin in 10 of 14, some of them measured on thicker crystals, and two hosts' ionisation energies missed by 3% on average. Before doubtful measurements were set aside those were 25 of 29, 10 of 15 and, for three hosts, 6%. No formation energy was checked against a measurement. In r²SCAN+rVV10, and mostly in Mo and W dichalcogenides, a cell about twice as large moved formation energies and levels by 0.02 eV on average (under 1% of the mean energy or gap), though a shallow carrier's can move by 0.2. In that functional VASP repeated 49 formation energies to 0.02 eV on average (0.7% of their mean size), and 99 levels to under 0.01 eV (0.3% of the gap). In 59 cases from across this kind, a search with three times the starts found an HSE06 state that was over 0.1 eV lower (4% of a typical gap) at 10 of 195 charges, by up to 0.85 eV, though at none in a Mo or W dichalcogenide.", "definitions": "A defect counts as named while its guests stay near their sites and no other atom leaves its own by most of a bond. Other defects of the same atoms, such as swaps, weren't searched in full. Charge transition levels are thermodynamic, between the lowest shapes and spins found at each charge, and include the weakly screened energy of charging a sheet in vacuum. Of the band gaps, only the screened hybrid's and G₀W₀'s have that energy too, so a level just beyond another method's edge (a negative depth) can be inside a free sheet's gap. The screened hybrid's depths can be a few tenths of an eV too large, as its gap is mostly wider than G₀W₀'s and lacks spin–orbit coupling. A substrate or a dielectric would narrow the gap, and make donors and acceptors shallower. A carrier spreads over the cell if its mean weight on the outer half of the atoms is over 60% of that on all. A charge that is only such a carrier isn't counted, and a method that doesn't hold a charge has no value for its levels. A defect that is positive at mid-gap acts as a donor, and one that is negative as an acceptor, while a neutral one may still be a deep trap. There two charges are given where a level lies within 0.1 eV, and a neutral defect's spread carrier counts as given up. The screening length is 2π times the in-plane polarisability. One-electron levels are Kohn–Sham eigenvalues above that method's valence band, aligned by the far atoms with no charge correction. They're among the ten bands on either side of the last filled one, less those that spread over the cell. Without spin or spin–orbit coupling each holds two electrons. HSE06's solid reservoirs have r²SCAN+rVV10's cells, which are scaled to its own minimum unless they hold layers, chains or molecules. In a limit that is rich in one of the host's elements, the monolayer sets the other's, and no further compound is considered. A method in which the monolayer is unstable against its elements has no such limits. Heights count from the bent sheet, and nearest atoms are in Å from the defect's middle, with z along the normal. Moments are Hirshfeld's. A small v is a vacancy.", "notes": ["HSE06 suits metals poorly, so its formation energies that rest on metallic Pt are less sure, though the levels don't rest on that. In HSE06, r²SCAN+rVV10 and rev-vdW-DF2 that metal has a cohesion of about 4.9, 6.1 and 5.9 eV an atom.", "In HSE06 the level to the charge +2 lies well inside the valence band, and isn't listed.", "In r²SCAN+rVV10 the level to the charge -2 lies well inside the conduction band, and isn't listed.", "In the screened hybrid the charge -1 is stable over less than 0.15 eV, which is within the method's error."], "host_values": {"lattice_constants_Å": {"HSE06": [3.692], "r²SCAN+rVV10": [3.684], "rev-vdW-DF2": [3.719]}, "bonds_in_HSE06_Å": {"Pt–Se": [2.5]}, "band_gap_eV": {"HSE06": 1.98, "screened hybrid": 2.47, "r²SCAN+rVV10": 1.57, "rev-vdW-DF2": 1.3, "r²SCAN+rVV10 with spin–orbit coupling": 1.4, "G₀W₀ from r²SCAN, on HSE06's structure": 2.35}, "valence_band_from_the_vacuum_eV": {"HSE06": -6.13, "screened hybrid": -6.44, "r²SCAN+rVV10": -5.95, "rev-vdW-DF2": -5.86, "r²SCAN+rVV10 with spin–orbit coupling": -5.75}, "static_screening_length_in_r²SCAN+rVV10_Å": 45.9, "formation_energy_eV_per_formula_unit": {"HSE06": -1.55, "r²SCAN+rVV10": -1.06, "rev-vdW-DF2": -0.88}}, "formation_energy_when_neutral_eV": {"from diamond-structure Si": {"HSE06": 0.25, "r²SCAN+rVV10": 0.28, "rev-vdW-DF2": 0.3}}, "energy_released_as_the_free_neutral_atom_joins_the_sheet_eV": {"HSE06": 4.33, "r²SCAN+rVV10": 4.53, "rev-vdW-DF2": 4.33}, "charge_with_the_Fermi_level_at_mid_gap": {"HSE06": "0", "screened hybrid": "0", "r²SCAN+rVV10": "0", "rev-vdW-DF2": "0"}, "charges_stable_within_the_gap": {"HSE06": [1, 0], "screened hybrid": [1, 0, -1]}, "charge_transition_levels": [{"transition": "(+1/0)", "from_the_vacuum_eV": {"HSE06": -5.62, "screened hybrid": -5.62, "r²SCAN+rVV10": -5.6, "rev-vdW-DF2": -5.64, "r²SCAN+rVV10 with spin–orbit coupling": -5.62}, "above_the_valence_band_eV": {"HSE06": 0.51, "screened hybrid": 0.83, "r²SCAN+rVV10": 0.35, "rev-vdW-DF2": 0.22, "r²SCAN+rVV10 with spin–orbit coupling": 0.13}, "below_the_conduction_band_eV": {"HSE06": 1.47, "screened hybrid": 1.65, "r²SCAN+rVV10": 1.22, "rev-vdW-DF2": 1.08, "r²SCAN+rVV10 with spin–orbit coupling": 1.26}}, {"transition": "(0/-1)", "caution": "Some of these results are doubtful; see the notes after them.", "from_the_vacuum_eV": {"HSE06": -3.97, "screened hybrid": -4.08, "r²SCAN+rVV10": -4.13, "r²SCAN+rVV10 with spin–orbit coupling": -4.12}, "above_the_valence_band_eV": {"HSE06": 2.16, "screened hybrid": 2.36, "r²SCAN+rVV10": 1.82, "r²SCAN+rVV10 with spin–orbit coupling": 1.64}, "below_the_conduction_band_eV": {"HSE06": -0.18, "screened hybrid": 0.12, "r²SCAN+rVV10": -0.24, "r²SCAN+rVV10 with spin–orbit coupling": -0.24}, "notes_on_the_results": {"caution": ["The defect overlaps its images, so this value depends on the cell's size. In r²SCAN+rVV10 it moves by +0.12 eV from Γ to the zone's boundary."]}}], "agreement_of_the_methods": "HSE06, r²SCAN+rVV10 and rev-vdW-DF2 agree on the sign of the formation energy from the elements, and span 0.05 eV, or 17% of the largest. HSE06, screened hybrid, r²SCAN+rVV10 and rev-vdW-DF2 agree on its charge at mid-gap. From the vacuum, the 4 functionals' (+1/0) levels span 0.04 eV, or 2% of HSE06's gap. From the vacuum, the 3 functionals' (0/-1) levels span 0.16 eV, or 8% of HSE06's gap.", "states": [{"charge": 1, "method": "HSE06", "net_spin_μB": 1, "structure": "One Pt lies 1.59 Å along the normal and 0.21 Å sideways from a site of Pt, with 1 Si at 2.22 Å and 3 Se at 2.42 (×2) and 2.50 Å. From it, that site's other neighbours are 3 Se at 3.62 and 3.78 (×2) Å. One Si lies 0.62 Å along the normal from a site of Pt, with 1 Pt at 2.22 Å and 3 Se at 2.32 Å.", "largest_moments_μB": ["Pt 0.37", "Se 0.23", "Se 0.06", "Se 0.06"], "Bader_charges_e": ["Pt -0.52", "Si +2.24"], "one_electron_levels_in_the_gap_eV": {"HSE06": ["0.21: up, filled, 69% on Se, 30% on Pt", "1.87: up, empty, 54% on Se, 40% on Pt, 5% on Si", "1.92: up, empty, 58% on Se, 41% on Pt", "0.09: down, filled, 79% on Se, 21% on Pt", "1.17: down, empty, 53% on Se, 45% on Pt", "1.88: down, empty, 56% on Se, 40% on Pt", "1.95: down, empty, 58% on Se, 40% on Pt"], "r²SCAN+rVV10 with spin–orbit coupling": ["0.13: filled", "0.56: empty", "1.25 (×2): empty", "1.33 (×2): empty"]}, "charge_correction_eV": 0.75, "nearest_atoms": ["Pt 0.08 0.04 1.64", "Si -0.08 -0.04 -0.57", "Se 1.80 1.04 -1.38", "Se -0.08 -2.23 -1.38", "Se -1.97 1.04 -1.38", "Se 2.02 -1.40 1.60", "Se -0.21 2.45 1.60", "Se -2.09 -1.21 1.53", "Pt -3.76 -0.05 0.04", "Pt -1.92 -3.23 0.04", "Pt 1.70 3.14 0.05", "Pt 3.57 -0.10 0.05", "Pt -1.96 3.17 0.00", "Pt 1.76 -3.29 0.00"]}, {"charge": 0, "method": "HSE06", "net_spin_μB": 0, "structure": "One Pt lies 1.65 Å along the normal from a site of Pt, with 1 Si at 2.19 Å and 3 Se at 2.46 Å. From it, that site's other neighbours are 3 Se at 3.74 Å. One Si lies 0.54 Å along the normal from a site of Pt, with 1 Pt at 2.19 Å and 3 Se at 2.33 Å.", "Bader_charges_e": ["Pt -0.67", "Si +2.26"], "one_electron_levels_in_the_gap_eV": {"HSE06": ["0.54 (×2): filled, 60% on Se, 38% on Pt"], "r²SCAN+rVV10 with spin–orbit coupling": ["0.34 (×2): filled", "0.43 (×2): filled", "1.33 (×2): empty", "1.39 (×2): empty"]}, "nearest_atoms": ["Pt 0.00 0.00 1.70", "Si 0.00 0.00 -0.48", "Se 1.87 1.08 -1.35", "Se 0.00 -2.17 -1.35", "Se -1.87 1.08 -1.34", "Se 0.00 2.45 1.58", "Se -2.13 -1.23 1.58", "Se 2.12 -1.23 1.57", "Pt 3.69 -0.01 0.03", "Pt -3.69 -0.01 0.03", "Pt -1.83 3.20 0.03", "Pt 1.86 -3.19 0.03", "Pt 1.83 3.20 0.03", "Pt -1.86 -3.19 0.03"]}, {"charge": -1, "method": "HSE06", "net_spin_μB": 1, "structure": "One Pt lies 1.62 Å along the normal from a site of Pt, with 1 Si at 2.20 Å and 3 Se at 2.46 Å. From it, that site's other neighbours are 3 Se at 3.72 Å. One Si lies 0.57 Å along the normal from a site of Pt, with 1 Pt at 2.20 Å and 3 Se at 2.32 Å.", "largest_moments_μB": ["Pt 0.06", "Pt 0.06", "Pt 0.06"], "Bader_charges_e": ["Pt -0.67", "Si +2.26"], "one_electron_levels_in_the_gap_eV": {"HSE06": ["0.56 (×2): up, filled, 60% on Se, 39% on Pt", "1.70: up, filled, 59% on Se, 39% on Pt", "0.57 (×2): down, filled, 60% on Se, 39% on Pt"], "r²SCAN+rVV10 with spin–orbit coupling": ["0.38 (×2): filled", "0.46 (×2): filled", "1.25: filled", "1.37 (×2): empty", "1.39: empty"]}, "charge_correction_eV": 0.72, "nearest_atoms": ["Pt 0.00 0.00 1.66", "Si 0.00 0.00 -0.53", "Se 1.87 1.08 -1.36", "Se 0.00 -2.16 -1.36", "Se -1.87 1.08 -1.36", "Se 0.00 2.46 1.55", "Se -2.13 -1.23 1.55", "Se 2.12 -1.23 1.55", "Pt -3.70 -0.02 0.02", "Pt -1.83 3.22 0.02", "Pt 1.87 -3.19 0.02", "Pt 3.70 -0.02 0.02", "Pt -1.87 -3.19 0.02", "Pt 1.83 3.22 0.02"]}], "lowest_neutral_shapes_of_the_search": [{"method": "r²SCAN+rVV10, roughly, in the small cell", "above_the_lowest_eV": 0.0, "net_spin_μB": 0, "structure": "One Pt lies 1.61 Å along the normal from a site of Pt, with 1 Si at 2.20 Å and 3 Se at 2.44 Å. From it, that site's other neighbours are 3 Se at 3.73 Å. One Si lies 0.59 Å along the normal from a site of Pt, with 1 Pt at 2.20 Å and 3 Se at 2.32 Å."}, {"method": "r²SCAN+rVV10, roughly, in the small cell", "above_the_lowest_eV": 1.24, "net_spin_μB": 0, "structure": "One Pt lies 0.84 Å from the sheet's middle plane, with 1 Si at 2.20 Å, 4 Se at 2.38, 2.48, 2.61 and 2.97 Å and 2 Pt at 2.62 and 2.97 Å. One Si lies 0.17 Å along the normal and 0.52 Å sideways from a site of Pt, with 1 Pt at 2.20 Å and 3 Se at 2.31 Å. From it, that site's other neighbours are 3 Se at 3.21 (×2) and 3.34 Å. Of the host's atoms, these have drawn apart: Pt–Se from 2.51 to 3.42 Å."}, {"method": "r²SCAN+rVV10, roughly, in the small cell", "above_the_lowest_eV": 1.74, "net_spin_μB": 0, "structure": "One Pt lies 1.03 Å along the normal and 0.41 Å sideways from a site of Pt, with 1 Si at 2.29 Å and 4 Se at 2.39, 2.44 (×2) and 2.67 Å. From it, that site's other neighbours are 2 Se at 3.33 and 3.80 Å. One Si lies 0.10 Å from the sheet's middle plane, in a hollow, with 3 Pt at 2.29, 2.33 and 2.82 Å and 3 Se at 2.35, 2.41 and 2.43 Å. Of the host's atoms, these have drawn apart: Pt–Se from 2.51 to 3.62 Å. The sheet bends by 0.2 Å across the cell."}], "run_times": ["r²SCAN+rVV10 single point in our DFT code (36 atoms): 16 s on 4 vCPUs (AMD EPYC).", "r²SCAN+rVV10 rough relaxations of the search, up to eight in turn, in our DFT code, 16 runs (37 atoms): 51 to 894 s each on 4 vCPUs (AMD EPYC 9755).", "relaxations with a learned potential, and not DFT (37 atoms): 14 s on one shared H100.", "r²SCAN+rVV10 single point in our DFT code, 6 runs (75 to 76 atoms): 33 to 255 s each on 16 vCPUs (AMD EPYC, AMD EPYC 9755, Intel Xeon Platinum 8488C).", "r²SCAN+rVV10 relaxation in our DFT code, 6 runs (76 atoms): 129 to 300 s each on 16 vCPUs (AMD EPYC 9755).", "HSE06 single point in our DFT code (75 atoms): 15 s on one H200.", "HSE06 relaxation in our DFT code, 9 runs (76 atoms): 13 to 29 s each on one H100.", "HSE06 search for a lower electronic state in our DFT code, 4 runs (76 atoms): 24 to 39 s each on one H100.", "r²SCAN+rVV10 search for a lower electronic state in our DFT code, 4 runs (76 atoms): 333 to 636 s each on 16 vCPUs (AMD EPYC 9755, Intel Xeon 6975P-C).", "screened hybrid single point in our DFT code (75 atoms): 23 s on one H200.", "screened hybrid single point with a search for a lower electronic state in our DFT code, 4 runs (76 atoms): 39 to 116 s each on one H100.", "rev-vdW-DF2 single point in our DFT code (75 atoms): 21 s on 16 vCPUs (AMD EPYC).", "rev-vdW-DF2 relaxation with a search for a lower electronic state in our DFT code, 4 runs (76 atoms): 69 to 219 s each on 16 vCPUs (AMD EPYC 9755).", "r²SCAN+rVV10 spin–orbit single point in our DFT code (75 atoms): 12 s on one H100.", "r²SCAN+rVV10 spin–orbit single point with a search for a lower electronic state in our DFT code, 4 runs (76 atoms): 19 to 44 s each on one H100."]}